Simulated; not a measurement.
{"formula": "ScMg6Zr", "space_group": "P4/mmm", "property": "orbital make-up of the electronic states", "method": {"name": "r²SCAN, with Löwdin's projections of the states", "program": "our DFT code", "known_error": "In our tests on 61 crystals, our DFT code and VASP agreed within 0.05 eV on a centre and 1 point on a share nine times in ten, but another choice of orbitals often changes a share by 10 to 60% of itself, and typically moves a centre by 0.1 eV, or by 0.3 for an early metal's d and 0.7 for a metal's p."}, "notes": ["Our DFT code projects the states on free atoms' orbitals, made orthogonal by Löwdin's method, and our own script averages over energy, so counts and shares are approximate.", "A shell's centre is the mean energy of the middle 80% of its filled states, over all its element's atoms, and its marks are the means around their 10% and 90% points. Its count includes its share of the bonds, so a formally empty shell has one too.", "Energies are from the Fermi level, and states are counted down to −17 eV. A shell may have gaps between its marks, so its centre is a mean and needn't be a level. Weight in a distant band can pull a mark far out, and the centre too.", "Densities of states are of both spins, and are converged to about 5%, except beside narrow peaks and in dips. Those at the Fermi level are averaged over about 0.1 eV, so beside a steep edge they take in its tail.", "The d shell of Sc is wide enough to take in part of the neighbours' states, so its weight in the filled states and at the Fermi level can be too high.", "The remaining notes are on the crystal's structure and ground state.", "r²SCAN can give a metal moments that are too large, or that the real one lacks, and can choose the wrong order."], "caution": "Some of these results are doubtful; see the notes after them.", "structure": {"cell": {"a": 4.505, "c": 8.868}, "sites": [["Sc", "1a", 0, 0, 0], ["Mg", "1c", 0.5, 0.5, 0], ["Mg", "1d", 0.5, 0.5, 0.5], ["Mg", "4i", 0, 0.5, 0.251], ["Zr", "1b", 0, 0, 0.5]], "relaxed_in": "r²SCAN", "starting_structure": "a calculated one from the Alexandria database"}, "values": {"filled_shells": {"Sc 3d": {"electrons_per_atom": 2.3, "centre_eV": -0.91, "lower_mark_eV": -2.6, "upper_mark_eV": -0.3}, "Zr 4d": {"electrons_per_atom": 3.9, "centre_eV": -1.27, "lower_mark_eV": -2.8, "upper_mark_eV": -0.5}}, "states_at_the_fermi_level_per_eV_per_atom": 0.26, "mean_states_per_eV_per_atom_in_ranges_from_the_fermi_level": {"−1.5 to 0 eV": 0.64, "−0.3 to 0 eV": 0.33, "0 to 0.3 eV": 0.31, "0 to 1.5 eV": 0.55}, "shares_at_the_fermi_level_percent": {"Zr 4d": 30, "Sc 3d": 20, "the rest": 50}, "states_at_the_fermi_level_per_eV_per_atom_of_its_element": {"Sc 3d": 0.41, "Zr 4d": 0.61}}, "ground_state": {"method": "r²SCAN", "program": "our DFT code", "energy_above_hull_meV_per_atom": 10, "magnetic_order": "antiferromagnetic"}, "notes_on_the_results": {"notes": ["Within 1.5 eV of the Fermi level the density of states, per eV and atom and averaged over about 0.1 eV, is highest (1.18) at −0.65 eV. It stays above half of that from −1.18 to −0.43 eV. Within 1.5 eV of the Fermi level it is lowest (0.26) at the Fermi level.", "The rest of the states lies in shells that aren't named, such as most elements' outer s, or in no orbital, as between the atoms. At the Fermi level it is so large that the named shells are a poor description. Most metals' empty p shells aren't projected on, so their neighbours' counts and shares take in part of that weight."]}, "run_times": {"this_property": ["Our DFT code, r²SCAN single point with density of states (16 atoms, 144 k-points, 968-point k-mesh for the density of states, spin-polarised): 44 s on 16 vCPUs (AMD EPYC)."]}}